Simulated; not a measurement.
{"material": "amorphous SiO₂/largely crystalline HfO₂ with an oxide layer of 75% Sc and 25% Y", "family": "dipole layers between amorphous silica and largely crystalline hafnia", "design": {"dopant": "Y", "codopant": "Sc", "share": 75}, "added_cations_1e14_per_cm2": {"Sc": 5.44, "Y": 1.81}, "method": "Learned potentials made this structure. NEP89 quenched the two films, and PET-MAD relaxed them, and then, with every mass set to 25 u, melted the middle of the stack at 5000 K, held it at 3200 K for 4.5 ps, cooled it to 1400 K in 9 ps and then to 100 K, and relaxed it. r²SCAN in our DFT code at 500 eV (PAW, Γ point, dipole correction) then relaxed it for up to 12 steps, towards 0.12 eV/Å. Atoms tagged 0 stayed where the potentials put them, and those tagged 2 moved as one body. The undoped stacks' and crystalline oxides' values were calculated beforehand in our DFT code, with the same PAW files. A threshold shift is the vacuum step of a blank, which is the same stack with a layer of HfO₂, less this stack's.", "check_against_measurements": {"summary": "This method missed its check against measured shifts twice. At first, against the stack with no layer, only three of La, Al, Y, Mg and Sc had the right sign, where four were asked. The blank was brought in after that, and Ti, Ta, Sr and three lanthanides were tried, the last with Y standing in for them in the melt. Differences between layers were then 0.32 V off (root mean square), where 0.25 was allowed and predicting no change gives 0.44. Against the blank, ten of the 11 shifts were too negative, and two of the three measured as positive weren't reproduced. The most negative shift was about twice the largest reported for it, and for the four new elements with negative measured shifts, differences were no better than predicting none. So the check supports a large change's direction, and not its size. Most measured doses are unknown, and two values are inferred from abstracts. The other elements, and the gap, thickness and energy, are unchecked.", "properties": {"threshold shift": {"bar": "missed, with differences between layers 0.32 V off, where 0.25 was allowed and predicting no change gives 0.44, and two of three measured positive shifts not reproduced", "least_change_taken_as_resolved": "0.75 V"}}}, "limits": "There is no silicon channel, gate metal or fixed charge, and the layer was put at the interface by hand. The potentials have no explicit long-range electrostatics. PET-MAD's energies favour large dipoles more than r²SCAN's do, so it probably exaggerates differences between layers. The slab's free faces can set its gap. The melt's height is fixed by an assumed volume for each oxide, which the added thickness mostly repeats.", "zero_of_the_shifts": "The blank only adds HfO₂ to HfO₂, which should shift nothing, yet its vacuum step lies 0.26 ± 0.05 V from that of the stack with no layer, for an unknown cause. So the zero of these shifts is unsure by about that much, and those from the blank were mostly more negative than the measured ones. This layer's mean shift is negative from the blank and positive from the stack with no layer, so the calculation doesn't show which way it moves a threshold.", "cells": 128, "threshold_shift_V": {"mean": -0.136, "standard_error": 0.066}, "added_thickness_angstrom": {"mean": 2.207, "standard_error": 0.024}, "slab_gap_r2SCAN_plus_HSE06_opening_eV": {"mean": 5.037, "standard_error": 0.035}, "energy_per_cation_from_crystalline_oxide_eV": {"mean": 0.161, "standard_error": 0.03}, "single_cells_shifts_V": [0.15, -1.4, 0.53, -0.07, 0.09, 1.09, 0.48, -0.46, -1.09, 0.23, -1.26, -0.51, -1.14, 1.21, -0.67, 0.59, -0.23, 0.33, 1.0, 1.12, -0.68, 0.53, -0.05, -1.59, -0.55, 0.2, -0.75, 0.26, -0.75, 0.18, -0.29, -1.25, -0.47, 0.24, 0.79, -0.59, -0.28, 0.93, 0.51, -1.77, 0.74, 0.24, -0.24, 0.07, -0.94, 1.15, -0.25, 0.46, 0.44, -1.54, -0.02, 0.2, 0.07, 0.65, 1.45, 0.29, -1.94, -1.6, 0.43, -0.95, -0.72, -0.29, 0.05, 0.1, -0.71, -0.26, -0.66, -0.67, -1.13, -0.92, 0.43, 1.27, 0.22, 0.87, -0.35, -1.23, -0.58, 0.25, -1.5, -0.69, 0.82, -0.18, -0.5, 0.27, -0.38, -1.31, 0.86, -0.74, -0.4, -0.39, 0.29, 0.25, -0.1, 0.58, -0.24, -0.69, -0.43, 0.2, -0.12, -1.81, -0.7, 0.41, 0.44, -0.03, 0.42, -0.29, 0.01, -0.18, 0.35, 0.39, -0.39, -0.22, -0.27, 0.65, 0.94, -1.07, -0.49, 1.06, -0.29, -0.61, -1.02, -0.2, 1.21, -1.38, 0.85, -0.3, 1.07, -0.58], "report": "Means over 128 cells, each ± its standard error. Learned potentials melted, quenched and relaxed them, and r²SCAN relaxed their middles further.\nThreshold shift from the blank: −0.14 ± 0.07 V. Single cells scatter by 0.75 V, with quartiles of −0.67, −0.18 and +0.41 V.\nThat is a dipole of −0.05 ± 0.02 D for each added cation, counted positive where the hafnia's side is positive.\nFrom the stack with no layer, the shift would be +0.13 ± 0.07 V. The check against measurements didn't settle which zero is better. The two zeros give opposite signs here.\nFormal ionic charges on the same atoms, with no electronic screening, would give −0.02 ± 0.28 V from the blank.\nIn 4 of the cells, HSE06 at fixed atoms moves the shift by +0.00 ± 0.02 V. That isn't included.\nMeasured with Sc alone, in other stacks: −0.05 V for a whole film of its oxide, with fixed charge taken out (Adachi et al., ECS Transactions 11(4), 157, 2007).\nMeasured with Y alone, in other stacks: −0.14 V for 0.1 nm of its oxide, and −0.22 V for 0.7 nm (Zheng et al., IEEE Transactions on Electron Devices, 2022).\nSc: effective coordination number 4.8, with Sc–O bonds of 2.07 Å. Of its oxygens, 44% also bind Si and 60% Hf. Its depths have a standard deviation of 2.0 Å.\nY: effective coordination number 5.2, with Y–O bonds of 2.26 Å. Of its oxygens, 48% also bind Si and 55% Hf. Its depths have a standard deviation of 1.8 Å.\nAgainst the stack with no layer, Si–O–Si bridges change by −3.0 ± 0.2 a cell, and oxygens on just one Si by +6.2 ± 0.4. Against the blank, whose HfO₂ itself opens about two bridges, they change by −1.0 ± 0.2 and +2.1 ± 0.4.\nThickness added to the stack with no layer: +2.21 ± 0.02 Å. The melt was held 2.31 Å taller, by an assumed 31.9 Å³ for each added cation with its oxygen, so this thickness mostly repeats an input.\nGap of the whole slab: 5.04 ± 0.04 eV, against 5.09 in the blank. It is r²SCAN's mean of 3.98 eV, plus the 1.05 eV that HSE06 adds in 4 of the cells.\nIn r²SCAN the highest filled state lies 95% on O, with 25% in the two unmelted outer layers. In r²SCAN the lowest empty state lies 40% on Hf, 37% on O, 21% on Sc, with 49% in the two unmelted outer layers. A state's shares are as our DFT code divides it among the atoms, and another division would give other shares.\nEnergy to take in a cation from Sc₂O₃ (space group 206, relaxed in r²SCAN in VASP) and Y₂O₃ (space group 206, relaxed in r²SCAN in VASP): +0.16 ± 0.03 eV. It includes what the fast quench leaves in the glass.\nr²SCAN's root mean square force on the melted atoms was 0.16 eV/Å before it relaxed them. The largest force left in a cell has a median of 0.10 eV/Å, and is at most 1.24.", "run_times": ["melt and quench of 2 cells with the learned potential PET-MAD, 64 runs (164 atoms): 3,015 to 5,520 s each on 4 vCPUs (AMD EPYC, Intel Xeon).", "r²SCAN relaxation in our DFT code, 128 runs (164 atoms): 101 to 997 s each on 16 vCPUs (AMD EPYC, Intel Xeon).", "HSE06 single point in our DFT code, 4 runs (164 atoms): 421 to 898 s each on 16 vCPUs (AMD EPYC, Intel Xeon)."]}